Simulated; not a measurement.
{"material": "amorphous SiO₂/largely crystalline HfO₂ with an oxide layer of 50% Ba and 50% Pa", "family": "dipole layers between amorphous silica and largely crystalline hafnia", "design": {"dopant": "Ba", "codopant": "Pa", "share": 50}, "added_cations_1e14_per_cm2": {"Ba": 3.63, "Pa": 3.63}, "method": "Learned potentials made this structure. NEP89 quenched the two films, and PET-MAD relaxed them, and then, with every mass set to 25 u, melted the middle of the stack at 5000 K, held it at 3200 K for 4.5 ps, cooled it to 1400 K in 9 ps and then to 100 K, and relaxed it. r²SCAN at 500 eV (PAW, Γ point, dipole correction) then relaxed it for up to 12 steps, towards 0.12 eV/Å. Atoms tagged 0 stayed where the potentials put them, and those tagged 2 moved as one body. The undoped stacks' and crystalline oxides' values were calculated beforehand in the DFT code, with the same PAW files. A threshold shift is the vacuum step of a blank, which is the same stack with a layer of HfO₂, less this stack's.", "check_against_measurements": "This method missed its check: for six elements, differences between mean shifts were 0.32 V off, where 0.25 was allowed and predicting no change gives 0.44. That supports a large change's direction, and not its size. The other quantities are unchecked. No measured shift was compared for Ba. No measured shift was compared for Pa.", "limits": "There is no silicon channel, gate metal or fixed charge, and the layer was put at the interface by hand. The potentials have no explicit long-range electrostatics. PET-MAD's energies favour large dipoles more than r²SCAN's do, so it probably exaggerates differences between layers. The slab's free faces can set its gap. The melt's height is fixed by an assumed volume for each oxide, which the added thickness mostly repeats.", "note": "This is one small glass. Its step scatters from glass to glass by 0.6 to 1.2 V, depending on the layer, so only the mean of many is a prediction. A state's shares are as the DFT code divides it among the atoms, and another division would give other shares.", "zero_of_the_shifts": "The blank only adds HfO₂ to HfO₂, which should shift nothing, yet its vacuum step lies 0.26 ± 0.05 V from that of the stack with no layer, for an unknown cause. So the zero of these shifts is unsure by about that much, and those from the blank were mostly more negative than the measured ones.", "threshold_shift_of_all_cells_V": {"mean": -0.665, "standard_error": 0.073, "cells": 128, "mean_from_the_stack_with_no_layer": -0.401}, "r2SCAN": {"vacuum_step_hafnia_less_silica_eV": -1.733, "slab_gap_eV": 2.17, "highest_filled_state_shares": {"O": 0.95, "Si": 0.04, "Hf": 0.0, "Ba": 0.01, "Pa": 0.0}, "lowest_empty_state_shares": {"O": 0.11, "Si": 0.0, "Hf": 0.01, "Ba": 0.0, "Pa": 0.87}, "threshold_shift_V": 0.959, "largest_force_left_eV_per_angstrom": 0.062, "dopants": {"Ba": {"effective_coordination_number": 4.58, "oxygen_bond_angstrom": 2.655, "share_of_its_oxygens_on_Si": 0.72, "share_of_its_oxygens_on_Hf": 0.33}, "Pa": {"effective_coordination_number": 6.11, "oxygen_bond_angstrom": 2.217, "share_of_its_oxygens_on_Si": 0.28, "share_of_its_oxygens_on_Hf": 0.72}}, "Si_O_Si_bridges": 41, "oxygens_on_one_Si": 14, "O_O_bonds": 0}, "structure_from_the_learned_potentials": {"cell_angstrom": [10.5, 10.5, 30.0], "elements": "O O O O O O Si O O O O Si O Si O O O O O O Si Si O O O Si O O Si Si O O Si O O O Si Si O O O Si O Si O Si O O O O O Si Si Si O O Si Si O Si O Si O Si O O O Si O O O Si O O O Hf O O O Hf Hf Hf O O O Hf Hf O O O O O O O O O O O Hf O O Hf O Hf O Hf O O Hf Hf O O Hf O O Hf Hf Hf O O O O O Hf Hf Hf O O O O O O Hf O O O Hf Hf O O Hf Hf O O Ba O O Ba O O Pa Ba O O O O Pa Ba O O Pa O O O O Pa", "tags": "1000110101101101010001000110101111010011010010111001100011011011001000101211222212112122121222211111122121122121211221122221211112122112111222121111111111111111111111", "positions_angstrom": [[0.578, 7.892, 12.765], [0.661, 9.747, 8.32], [6.392, 0.08, 6.055], [7.056, 6.276, 7.945], [8.638, 1.784, 14.044], [6.923, 3.92, 9.871], [3.548, 4.322, 8.566], [3.89, 1.658, 17.499], [1.014, 5.761, 5.697], [3.473, 7.144, 11.686], [5.616, 7.989, 15.055], [2.032, 4.522, 5.996], [0.578, 9.334, 20.668], [5.983, 9.015, 9.943], [0.21, 8.219, 6.202], [8.838, 2.178, 9.633], [8.786, 9.761, 7.044], [3.619, 5.491, 9.691], [6.623, 9.384, 8.469], [3.448, 2.837, 9.214], [7.683, 5.137, 8.875], [7.95, 0.417, 14.618], [4.848, 4.446, 7.597], [6.923, 8.059, 6.119], [3.56, 4.6, 5.344], [10.226, 6.322, 9.713], [7.346, 8.969, 10.92], [0.083, 6.417, 8.108], [1.963, 9.513, 9.336], [8.781, 2.547, 8.069], [5.305, 7.524, 9.74], [1.574, 5.93, 14.519], [2.732, 1.625, 16.288], [1.905, 3.071, 16.128], [0.452, 0.403, 5.941], [9.94, 7.664, 15.055], [10.4, 6.648, 6.498], [6.131, 1.59, 6.622], [0.688, 5.376, 10.528], [9.52, 9.956, 11.845], [1.228, 3.154, 5.547], [0.908, 7.418, 14.297], [7.602, 1.926, 7.181], [0.953, 1.858, 6.508], [10.189, 7.854, 10.301], [5.069, 4.354, 5.99], [8.654, 5.88, 9.918], [4.988, 9.895, 10.801], [8.28, 3.506, 12.038], [2.431, 1.623, 7.117], [10.278, 2.245, 7.562], [9.445, 8.812, 16.162], [8.098, 3.291, 13.647], [3.51, 1.493, 8.31], [5.62, 2.829, 5.67], [5.017, 1.381, 7.776], [7.902, 10.229, 11.766], [7.763, 2.727, 10.716], [8.871, 6.285, 6.012], [3.769, 7.122, 10.113], [1.442, 9.652, 10.897], [7.275, 6.494, 6.353], [6.526, 3.423, 14.077], [0.152, 8.832, 11.474], [2.263, 4.556, 7.608], [8.531, 4.134, 7.937], [7.344, 1.221, 11.318], [10.399, 9.663, 6.874], [6.222, 5.468, 5.598], [3.064, 0.186, 9.119], [4.314, 4.286, 15.822], [7.186, 9.444, 6.934], [7.562, 1.623, 21.047], [4.031, 10.356, 24.644], [2.42, 9.779, 18.958], [9.243, 8.073, 20.534], [9.267, 2.709, 22.642], [7.527, 7.916, 24.598], [7.533, 10.358, 24.647], [5.778, 3.957, 24.226], [5.668, 2.96, 20.453], [7.53, 1.298, 23.121], [5.68, 6.938, 18.871], [7.54, 4.025, 20.333], [4.028, 2.663, 24.593], [7.592, 0.293, 19.539], [4.033, 6.543, 23.12], [9.28, 0.179, 22.833], [9.594, 4.23, 18.626], [4.028, 5.106, 24.652], [3.787, 1.546, 15.027], [2.273, 2.703, 22.641], [0.533, 5.103, 24.656], [9.275, 7.957, 22.641], [5.782, 0.18, 22.829], [7.332, 3.441, 17.011], [8.98, 4.346, 14.446], [9.259, 6.758, 18.964], [2.257, 2.987, 20.47], [7.52, 6.829, 20.975], [2.385, 4.565, 18.598], [5.783, 9.208, 24.219], [5.776, 2.706, 22.638], [4.008, 5.678, 19.263], [7.528, 5.108, 24.656], [9.364, 3.006, 20.474], [3.692, 6.534, 17.079], [0.523, 2.661, 24.597], [9.277, 3.958, 24.231], [5.916, 8.131, 20.546], [5.782, 5.427, 22.836], [3.973, 1.583, 20.714], [7.53, 6.546, 23.126], [4.086, 6.841, 20.982], [5.988, 1.533, 19.008], [2.284, 9.205, 24.219], [0.534, 6.54, 23.124], [4.396, 0.175, 18.906], [7.97, 8.489, 16.686], [2.289, 7.952, 22.634], [7.523, 2.665, 24.599], [4.037, 7.914, 24.592], [9.281, 5.431, 22.844], [2.4, 8.427, 20.653], [4.03, 1.294, 23.119], [0.524, 5.7, 19.15], [0.19, 8.947, 17.202], [4.231, 9.383, 20.583], [0.452, 1.582, 20.999], [0.538, 7.911, 24.591], [2.032, 8.439, 14.902], [2.282, 5.425, 22.834], [9.281, 9.21, 24.224], [9.152, 9.576, 19.078], [6.771, 0.814, 15.641], [0.531, 10.352, 24.65], [6.007, 8.024, 16.924], [2.435, 5.009, 16.365], [3.944, 4.158, 20.721], [2.278, 0.177, 22.83], [0.529, 1.293, 23.124], [2.279, 3.957, 24.226], [7.524, 9.37, 20.963], [5.783, 7.956, 22.634], [4.221, 9.353, 13.135], [4.224, 9.289, 17.228], [5.462, 4.274, 18.782], [7.515, 6.486, 14.178], [9.148, 1.628, 18.932], [1.636, 0.481, 16.585], [5.583, 2.693, 15.985], [2.332, 4.872, 12.112], [7.396, 10.045, 13.345], [2.714, 8.059, 9.224], [0.594, 4.16, 20.637], [9.238, 10.244, 15.371], [2.337, 8.294, 17.053], [9.824, 2.741, 16.378], [1.664, 1.971, 18.853], [0.471, 6.808, 20.959], [0.482, 0.298, 18.97], [6.93, 6.136, 16.727], [2.296, 7.156, 19.142], [6.146, 9.491, 18.788], [0.992, 6.215, 17.145], [7.502, 5.186, 18.442]]}, "structure_after_r2SCAN": {"cell_angstrom": [10.5, 10.5, 30.0], "elements": "O O O O O O Si O O O O Si O Si O O O O O O Si Si O O O Si O O Si Si O O Si O O O Si Si O O O Si O Si O Si O O O O O Si Si Si O O Si Si O Si O Si O Si O O O Si O O O Si O O O Hf O O O Hf Hf Hf O O O Hf Hf O O O O O O O O O O O Hf O O Hf O Hf O Hf O O Hf Hf O O Hf O O Hf Hf Hf O O O O O Hf Hf Hf O O O O O O Hf O O O Hf Hf O O Hf Hf O O Ba O O Ba O O Pa Ba O O O O Pa Ba O O Pa O O O O Pa", "tags": "1000110101101101010001000110101111010011010010111001100011011011001000101211222212112122121222211111122121122121211221122221211112122112111222121111111111111111111111", "positions_angstrom": [[0.108, 8.123, 12.593], [0.661, 9.747, 8.32], [6.392, 0.08, 6.055], [7.056, 6.276, 7.945], [8.379, 2.379, 13.967], [6.789, 3.969, 9.735], [3.548, 4.322, 8.566], [3.582, 2.363, 17.068], [1.014, 5.761, 5.697], [3.45, 7.212, 11.683], [5.27, 8.673, 14.641], [2.032, 4.522, 5.996], [0.232, 10.144, 20.257], [5.934, 9.04, 9.923], [0.21, 8.219, 6.202], [8.786, 2.214, 9.638], [8.786, 9.761, 7.044], [3.604, 5.499, 9.693], [6.623, 9.384, 8.469], [3.448, 2.837, 9.214], [7.683, 5.137, 8.875], [7.74, 0.983, 14.515], [4.848, 4.446, 7.597], [6.923, 8.059, 6.119], [3.56, 4.6, 5.344], [10.178, 6.451, 9.698], [7.207, 9.065, 11.036], [0.083, 6.417, 8.108], [1.958, 9.52, 9.304], [8.781, 2.547, 8.069], [5.293, 7.531, 9.775], [1.172, 6.306, 14.309], [2.447, 2.253, 15.846], [1.613, 3.685, 15.719], [0.452, 0.403, 5.941], [9.561, 8.201, 14.894], [10.4, 6.648, 6.498], [6.131, 1.59, 6.622], [0.708, 5.694, 10.61], [9.379, 10.276, 11.546], [1.228, 3.154, 5.547], [0.491, 7.784, 14.125], [7.602, 1.926, 7.181], [0.953, 1.858, 6.508], [9.956, 8.039, 10.098], [5.069, 4.354, 5.99], [8.652, 5.869, 9.922], [4.907, 9.972, 10.669], [8.159, 3.702, 11.822], [2.431, 1.623, 7.117], [10.278, 2.245, 7.562], [9.134, 9.396, 15.976], [7.797, 3.818, 13.386], [3.51, 1.493, 8.31], [5.62, 2.829, 5.67], [5.017, 1.381, 7.776], [7.756, 10.457, 11.687], [7.626, 2.819, 10.597], [8.871, 6.285, 6.012], [3.742, 7.124, 10.113], [1.357, 9.691, 10.84], [7.275, 6.494, 6.353], [6.2, 3.866, 13.716], [-0.09, 9.035, 11.26], [2.263, 4.556, 7.608], [8.531, 4.134, 7.937], [7.089, 1.377, 11.189], [10.399, 9.663, 6.874], [6.222, 5.468, 5.598], [3.064, 0.186, 9.119], [4.015, 4.923, 15.435], [7.186, 9.444, 6.934], [7.227, 2.43, 20.62], [3.693, 11.177, 24.218], [2.086, 10.538, 18.567], [8.906, 8.877, 20.114], [8.929, 3.53, 22.216], [7.189, 8.737, 24.172], [7.195, 11.179, 24.22], [5.44, 4.778, 23.8], [5.329, 3.755, 20.032], [7.192, 2.119, 22.695], [5.399, 7.681, 18.483], [7.194, 4.82, 19.905], [3.691, 3.484, 24.167], [7.248, 1.09, 19.117], [3.695, 7.364, 22.694], [8.942, 1.0, 22.406], [9.23, 5.032, 18.248], [3.69, 5.927, 24.226], [3.526, 2.227, 14.607], [1.935, 3.524, 22.215], [0.196, 5.924, 24.23], [8.937, 8.778, 22.215], [5.444, 1.001, 22.403], [6.96, 4.191, 16.65], [8.57, 5.018, 14.084], [8.928, 7.554, 18.552], [1.919, 3.79, 20.012], [7.195, 7.636, 20.556], [2.077, 5.268, 18.24], [5.445, 10.029, 23.792], [5.438, 3.527, 22.212], [3.691, 6.465, 18.875], [7.19, 5.929, 24.23], [9.02, 3.806, 20.05], [3.412, 7.24, 16.725], [0.186, 3.482, 24.171], [8.939, 4.779, 23.805], [5.592, 8.936, 20.131], [5.444, 6.248, 22.41], [3.615, 2.379, 20.266], [7.192, 7.367, 22.7], [3.762, 7.65, 20.566], [5.637, 2.318, 18.597], [1.946, 10.026, 23.793], [0.196, 7.361, 22.698], [4.057, 0.938, 18.523], [7.611, 9.179, 16.416], [1.951, 8.773, 22.208], [7.185, 3.486, 24.173], [3.699, 8.735, 24.166], [8.944, 6.252, 22.418], [2.066, 9.211, 20.237], [3.692, 2.115, 22.693], [0.173, 6.499, 18.745], [-0.09, 9.531, 16.99], [3.899, 10.174, 20.199], [0.12, 2.379, 20.552], [0.201, 8.732, 24.165], [1.651, 8.831, 14.607], [1.944, 6.246, 22.408], [8.943, 10.03, 23.798], [8.806, 10.372, 18.662], [6.473, 1.381, 15.434], [0.194, 11.173, 24.224], [5.64, 8.722, 16.499], [2.19, 5.626, 16.072], [3.604, 4.954, 20.338], [1.94, 0.998, 22.404], [0.191, 2.114, 22.697], [1.942, 4.778, 23.8], [7.194, 10.184, 20.554], [5.445, 8.776, 22.208], [3.716, 9.721, 12.798], [3.912, 9.994, 16.851], [5.128, 5.055, 18.399], [7.154, 7.213, 13.634], [8.823, 2.415, 18.524], [1.461, 1.011, 16.129], [5.292, 3.314, 15.65], [2.278, 4.978, 12.207], [7.403, 10.436, 13.3], [2.703, 8.069, 9.218], [0.26, 4.961, 20.224], [9.047, 10.899, 15.307], [2.037, 9.04, 16.712], [9.539, 3.613, 16.051], [1.314, 2.721, 18.392], [0.146, 7.63, 20.538], [0.137, 1.069, 18.594], [6.587, 6.848, 16.297], [1.976, 7.9, 18.754], [5.802, 10.274, 18.412], [0.721, 6.918, 16.781], [7.144, 5.984, 18.035]]}, "run_times": ["melt and quench of 2 cells with the learned potential PET-MAD, 64 runs (166 atoms): 2,533 to 7,048 s each on 4 vCPUs (AMD EPYC, Intel Xeon).", "r²SCAN relaxation, 128 runs (166 atoms): 292 to 1,799 s each on 16 vCPUs (AMD EPYC, Intel Xeon).", "HSE06 single point, 4 runs (166 atoms): 450 to 884 s each on 16 vCPUs (AMD EPYC, Intel Xeon)."]}